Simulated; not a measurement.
{"formula": "KTl2YBr6", "space_group": "R3", "property": "orbital make-up of the electronic states", "method": {"name": "r²SCAN+rVV10, with Löwdin's projections of the states", "program": "our DFT code", "known_error": "In our tests on 61 crystals, our DFT code and VASP agreed within 0.05 eV on a centre and 1 point on a share nine times in ten, but another choice of orbitals often changes a share by 10 to 60% of itself, and typically moves a centre by 0.1 eV, or by 0.3 for an early metal's d and 0.7 for a metal's p."}, "notes": ["Our DFT code projects the states on free atoms' orbitals, made orthogonal by Löwdin's method, and our own script averages over energy, so counts and shares are approximate.", "A shell's centre is the mean energy of the middle 80% of its filled states, over all its element's atoms, and its marks are the means around their 10% and 90% points. Its count includes its share of the bonds, so a formally empty shell has one too.", "Energies are from the valence-band top, and states are counted down to −17 eV. A shell may have gaps between its marks, so its centre is a mean and needn't be a level. Weight in a distant band can pull a mark far out, and the centre too.", "The shares of the highest filled and the lowest empty state are means over any states that are degenerate with them. Those within 0.3 eV can differ, since a flatter band nearby can outweigh that state.", "The rest of the states lies in shells that aren't named, such as most elements' outer s, or in no orbital, as between the atoms. Most metals' empty p shells aren't projected on, so their neighbours' counts and shares take in part of that weight.", "The d shell of Y is wide enough to take in part of the neighbours' states, so its weight in the filled states can be too high.", "These states are calculated without spin–orbit coupling, which would split Br 4p and Tl 6p.", "The remaining notes are on the crystal's structure and ground state.", "The gap of a halide in r²SCAN+rVV10 is typically 25 to 35% too narrow, by our tests.", "With spin–orbit coupling a gap in r²SCAN+rVV10 is usually too narrow, so it needn't be nearer the real one than the gap without."], "structure": {"cell": {"a": 8.13, "c": 19.047}, "sites": [["K", "3a", 0, 0, 0], ["Tl", "3a", 0, 0, 0.2184], ["Tl", "3a", 0, 0, 0.733], ["Y", "3a", 0, 0, 0.5101], ["Br", "9b", 0.0232, 0.7412, 0.601], ["Br", "9b", 0.077, 0.3517, 0.0994]], "relaxed_in": "r²SCAN+rVV10", "starting_structure": "a calculated one from the Alexandria database"}, "values": {"filled_shells": {"K 3p": {"electrons_per_atom": 6.0, "centre_eV": -11.96, "lower_mark_eV": -12.1, "upper_mark_eV": -11.9}, "Tl 6s": {"electrons_per_atom": 2.0, "centre_eV": -3.17, "lower_mark_eV": -4.2, "upper_mark_eV": -0.2}, "Tl 6p": {"electrons_per_atom": 0.7, "centre_eV": null, "lower_mark_eV": null, "upper_mark_eV": -0.9}, "Y 4d": {"electrons_per_atom": 1.7, "centre_eV": null, "lower_mark_eV": null, "upper_mark_eV": -1.1}, "Br 4p": {"electrons_per_atom": 5.5, "centre_eV": -1.35, "lower_mark_eV": -2.5, "upper_mark_eV": -0.4}}, "shares_within_0.3_eV_of_the_valence_band_top_percent": {"Br 4p": 75, "Tl 6s": 21, "Y 4d": 2, "Tl 6p": 1, "the rest": 1}, "shares_within_0.3_eV_of_the_conduction_band_bottom_percent": {"Y 4d": 51, "Tl 6p": 35, "Br 4p": 6, "the rest": 8}, "shares_of_the_highest_filled_state_percent": {"Br 4p": 74, "Tl 6s": 23, "Tl 6p": 1, "Y 4d": 1, "the rest": 1}, "shares_of_the_lowest_empty_state_percent": {"Tl 6p": 56, "Y 4d": 27, "Br 4p": 9, "Tl 6s": 1, "the rest": 7}}, "ground_state": {"method": "r²SCAN+rVV10", "program": "our DFT code", "energy_above_hull_meV_per_atom": 46, "magnetic_order": "none"}, "notes_on_the_results": {"notes": ["Part of Tl 6p lies far down, among the s bands, which pull its lower mark down to −13.6 eV, and can pull its centre too, which comes out at −3.40 eV, so neither is given as a value.", "Part of Y 4d lies far down, among the s bands, which pull its lower mark down to −12.9 eV, and can pull its centre too, which comes out at −2.94 eV, so neither is given as a value.", "The highest energy at which K 3p holds most of the states is −11.91 eV, and the next band begins 2.25 eV above that."]}, "run_times": {"this_property": ["Our DFT code, r²SCAN+rVV10 single point with density of states (10 atoms, 4×4×4 k-mesh, 9×9×9 k-mesh for the density of states): 65 s on 16 vCPUs (Intel Xeon)."]}}